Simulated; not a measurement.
{"formula": "MoO3", "space_group": "P2_1/m", "property": "a calculation that gave no result", "of": {"calculation": "a search for hops in a learned potential", "settings": {"ion": "O", "by": "vacancy"}}, "method": {"name": "a search for hops in a learned potential, for the crystal as relaxed in r²SCAN+rVV10", "program": "UPET 0.3.1, and the DFT code"}, "notes": ["The remaining notes are on the crystal's structure and ground state.", "The gap in r²SCAN+rVV10 is typically 20 to 30% too narrow, by our tests."], "caution": "The crystal's structure or ground state is in some doubt; see the notes after the results.", "structure": {"cell": {"a": 3.906, "b": 3.677, "c": 7.076, "beta": 103.56}, "sites": [["Mo", "2e", 0.1672, 0.25, 0.2102], ["O", "2e", 0.2275, 0.25, 0.4517], ["O", "2e", 0.5961, 0.25, 0.1778], ["O", "2e", 0.9438, 0.25, 0.8674]], "relaxed_in": "r²SCAN+rVV10", "starting_structure": "a calculated one from the Materials Project"}, "ground_state": {"method": "r²SCAN+rVV10", "program": "dft", "energy_above_hull_meV_per_atom": 24, "magnetic_order": "none"}, "notes_on_the_results": {"notes": ["No barrier is given for O by vacancies, since the search in the learned potential failed to reach the saddle of a hop that may decide the barrier, and a second search, in PET-OMat, gave no sound path either. So DFT had no sound path to calculate. The search ran in the learned potential PET-MAD, in a supercell of 64 atoms that repeats every 9.2 Å, with the crystal's lattice held. The vacancy and its saddles were then relaxed again in a cell of 320 atoms (15.6 Å), whose energies are given. The potential has no notion of charge. The vacancy is at O2. A plain vacancy at O1 or O3 isn't stable. Energies are counted from the vacancy's lowest form. The lowest hops are one in which 2 atoms move together, by 2.76 and 2.67 Å, with its saddle at 0.52 eV; one in which 2 atoms move together, by 2.76 and 2.64 Å, at 1.37 eV; one in which 2 atoms move, but not in step, by 2.76 and 2.64 Å, at 1.74 eV; one in which 2 atoms move together, by 2.76 and 2.76 Å, at 1.74 eV; one of 3.06 Å, at 1.88 eV. Of 40 candidate hops, 11 were followed to a saddle. As the potential relaxes them, without DFT, the hops that it followed to a saddle cross the crystal along a at 0.52 eV, which is at best an upper limit. That figure doesn't count as a value. Halfway along, and roughly relaxed by the potential in the smaller cell, one hop whose saddle wasn't reached lies at 0.03 eV. The search broke down there, so that is no result. Its band had its highest image at 14.81 eV when given up, which is no result either. The search was then repeated with PET-OMat as the potential. As the potential relaxes them, without DFT, the hops that it followed to a saddle cross the crystal along a at 0.79 eV, which is at best an upper limit. That figure doesn't count as a value. Halfway along, and roughly relaxed by the potential in the smaller cell, one hop whose saddle wasn't reached lies at 0.91 eV. The search broke down there, so that is no result. Its band had its highest image at 1.56 eV when given up, which is no result either. Every barrier, place, length and energy here, but the perfect crystal's, comes from structures that the learned potential relaxed and DFT didn't. Fixed settings of the search for hops, unless a run says otherwise: BFGS relaxes the defect's forms to 0.015 eV/Å or for 150 steps, whichever comes first. Each hop is first relaxed halfway along, in up to 5 of the roomiest ways past the atoms in between. Only hops that may bear on a barrier, and a few more, get a band, by one of those ways. Another way gets one only if its middle lies below that band's top, so a lower way can be missed. A band starts with 5 to 9 images between its ends, and has springs of 1 eV/Å² and the improved tangent. FIRE moves it to 0.3 eV/Å or for 25 steps, and then, with its top image climbing and looser limits for the others, to 0.04 eV/Å or for 80 steps. A band that passes a resting place is split there. A top image that hasn't settled is then moved on its own, by BFGS. A hop is given up if its ends relax to other places, if over 0.12 eV/Å is left on its top image, or if an atom jumps over 2.2 Å between images. In a larger cell BFGS relaxes each form and saddle to 0.01 eV/Å or for 110 steps, with a saddle kept from moving along its band. Any band still running 120 minutes into the search is stopped, and so is any relaxation at 180 minutes. Within one search, any second potential only recalculates the energies, with no atom moved, and its figures aren't given here.", "The remaining notes are on the crystal's structure and ground state.", "The crystal lies 24 meV per atom above another structure of this formula, in space group P2_1/c."]}, "run_times": {"this_calculation": ["The learned potential PET-MAD, relaxations and nudged elastic bands for a vacancy's hops, then single points of the smaller cell in PET-OMat (63 atoms, at least 11 paths, minima and saddles relaxed again with 319 atoms): 65 min on 16 vCPUs (AMD EPYC).", "The learned potential PET-OMat, relaxations and nudged elastic bands for a vacancy's hops, then single points of the smaller cell in PET-MAD (63 atoms, at least 7 paths, minima and saddles relaxed again with 319 atoms): 18 min on 16 vCPUs (Intel Xeon).", "Together these used 22 vCPU-hours."]}}